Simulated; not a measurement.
{"formula": "KMg(NH)(NH2)", "space_group": "Pnma", "property": "Seebeck coefficient against doping and temperature", "of": {"carriers": "electrons"}, "method": {"name": "Boltzmann equation at a constant relaxation time, on r²SCAN's bands with spin–orbit coupling", "program": "The DFT code and BoltzTraP2 26.3.1", "known_error": "In our only tests with gaps over 1 eV in r²SCAN, on three oxides and TiCoSb, whose gaps reach 2.2 eV, it fell short of all 14 measured coefficients, typically by a third. Our checks add no k-points between the lines that a note describes, so a value can occasionally be off by several times what they show, above all where many bands cross near an edge, as in a supercell."}, "notes": ["Each mass is that of one parabolic band with as many electrons and the same conductivity or Seebeck coefficient.", "The values without an axis are for grains of all orientations side by side.", "While one sign of carrier conducts, the coefficient depends on how the relaxation time changes with energy, and not on its length. The second set of values has scattering in proportion to the density of states, which in doped crystals missed measurements by more, nearly always falling short, and sometimes had the wrong sign.", "The highest power factor is sought among the dopings of 10¹⁷ to 10²¹ per cm³ that give the coefficient the carriers' own sign, and leave the Fermi level within 0.5 eV of the gap.", "Doping only moves the Fermi level in the static crystal's bands, which is crude at 10²¹ per cm³. Phonon drag and polarons are left out, and whether the crystal can be so doped or so heated isn't calculated.", "The remaining notes are on the crystal's structure and ground state.", "The gap in r²SCAN is typically 20 to 30% too narrow, by our tests."], "caution": "Some of these results are doubtful; see the notes after them.", "structure": {"cell": {"a": 9.433, "b": 3.649, "c": 9.788}, "sites": [["K", "4c", 0.2372, 0.25, 0.1713], ["Mg", "4c", 0.4617, 0.25, 0.896], ["N", "4c", 0.0068, 0.25, 0.8106], ["N", "4c", 0.1245, 0.25, 0.4586], ["H", "4c", 0.2328, 0.25, 0.4602], ["H", "8d", 0.0428, 0.0328, 0.8657]], "relaxed_in": "r²SCAN", "starting_structure": "a measured one, of the deuterated compound, from the Crystallography Open Database"}, "values": {"net_doping_per_cm3": [1e+18, 1e+19, 1e+20, 1e+21], "seebeck_coefficient_microvolt_per_K": {"300 K": [-383, -194, -60, null], "600 K": [-474, -279, -111, null], "900 K": [-528, -332, -152, null]}, "seebeck_coefficient_with_scattering_by_density_of_states_microvolt_per_K": {"300 K": [-338, -153, -36, null], "600 K": [-424, -231, -73, null], "900 K": [-476, -280, -106, null]}, "seebeck_coefficient_by_axis_microvolt_per_K": {"a": {"300 K": [-383, -194, -60, null], "600 K": [-474, -279, -111, null], "900 K": [-528, -332, -152, null]}, "b": {"300 K": [-383, -194, -60, null], "600 K": [-474, -279, -112, null], "900 K": [-529, -332, -153, null]}, "c": {"300 K": [-383, -194, -59, null], "600 K": [-473, -278, -110, null], "900 K": [-527, -330, -150, null]}}, "conductivity_over_relaxation_time_1e18_per_ohm_m_s": {"300 K": [0.065, 0.64, 6.0, null], "600 K": [0.062, 0.62, 5.9, null], "900 K": [0.06, 0.59, 5.7, null]}, "conductivity_over_relaxation_time_by_axis_1e18_per_ohm_m_s": {"a": {"300 K": [0.062, 0.62, 5.8, null], "600 K": [0.06, 0.59, 5.6, null], "900 K": [0.057, 0.57, 5.5, null]}, "b": {"300 K": [0.065, 0.64, 6.0, null], "600 K": [0.062, 0.62, 5.9, null], "900 K": [0.06, 0.59, 5.7, null]}, "c": {"300 K": [0.068, 0.67, 6.2, null], "600 K": [0.065, 0.65, 6.1, null], "900 K": [0.062, 0.62, 5.9, null]}}, "fermi_level_above_the_conduction_band_bottom_eV": {"300 K": [-0.05, 0.02, 0.17, null], "600 K": [-0.15, -0.03, 0.16, null], "900 K": [-0.28, -0.1, 0.14, null]}, "conductivity_mass_in_electron_masses": {"300 K": [0.43, 0.44, 0.47, null], "600 K": [0.45, 0.46, 0.48, null], "900 K": [0.47, 0.47, 0.5, null]}, "seebeck_mass_in_electron_masses": {"300 K": [0.42, 0.42, 0.44, null], "600 K": [0.43, 0.43, 0.44, null], "900 K": [0.44, 0.44, 0.44, null]}, "highest_power_factor_over_relaxation_time_1e10_W_per_m_K2_s": {"300 K": 2.7, "600 K": 7.3, "900 K": 13}, "doping_at_that_power_factor_per_cm3": {"300 K": 2e+19, "600 K": 7e+19, "900 K": 1e+20}, "seebeck_coefficient_at_that_power_factor_microvolt_per_K": {"300 K": -134, "600 K": -134, "900 K": -136}, "gap_of_these_bands_eV": 2.34}, "ground_state": {"method": "r²SCAN", "program": "dft", "energy_above_hull_meV_per_atom": 0, "magnetic_order": "none"}, "notes_on_the_results": {"notes": ["The bands have a gap of 2.34 eV, against a gap of 2.34 eV without spin–orbit coupling.", "Within 0.3 eV of their bottom, the conduction bands have minima at Γ (one valley).", "The sums count the calculated bands' states within 1.2 eV of the band edges, with BoltzTraP2's limit on the Fermi function's argument (fd._FD_XMAX) set to 60. For the second set, our script finds the mean squared velocity at each energy in bins of 0.005 meV, on up to eight randomly shifted k-meshes.", "BoltzTraP2 interpolated the bands from 332 k-points that symmetry leaves distinct, and misses further points near the edges by about 1 meV. The crystal's lattice planes lie up to 9.8 Å apart, so each k-point near a band edge was put on a line of 12 across the zone, at right angles to those planes. As a check, the sums were repeated with lines of half as many, and with a Fourier series that is smoother from one line to the next, each time with other random shifts. That changes the given tables of Seebeck coefficients and conductivities by 5% or less, with a coefficient's size taken as at least 86 μV/K and at most 500.", "A null Seebeck coefficient at one doping is where the Fermi level would lie over 0.5 eV beyond the gap, which wasn't calculated."]}, "run_times": {"this_property": ["r²SCAN+SOC single point with band energies, 3 runs (28 atoms, 32 k-points): from 20 s (bands at 32 k-points) to 41 s (bands at 125 k-points) on 16 vCPUs (AMD EPYC), summing to 90 s.", "r²SCAN+SOC single point with band energies (28 atoms, 32 k-points, bands at 135 k-points): 40 s on 16 vCPUs (Intel Xeon).", "BoltzTraP2, band interpolation and Boltzmann transport, 3 runs (28 atoms, 12 bands): from 11 s (252 irreducible k-points) to 12 s (332 irreducible k-points) on 4 vCPUs (AMD EPYC), summing to 35 s.", "BoltzTraP2, band interpolation and search for valleys (28 atoms, 12 bands, 203 irreducible k-points): 2 s on 4 vCPUs (Intel Xeon).", "Together these used 37 vCPU-minutes."]}}